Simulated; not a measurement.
{"step": "Al(hfac)(CH3)* → Al(CH3)* + hfac*", "abbreviations": {"hfac": "hexafluoroacetylacetonate, C5HO2F6"}, "face": "Rh(111)", "about": "Part of a network of reactions for the thermal atomic layer deposition of Rh on itself. The slab was cut from the crystal at rev-vdW-DF2's lattice (a = 3.811 Å), and is 6.6 Å thick, with its lowest 50% of atoms held. In rev-vdW-DF2's tests of this slab with Cl, CO and an adatom, a finer k-mesh than the energies' moved an energy of adsorption by up to 0.01 eV (0.6%), a wider cell (where the site was the same) by 0.04 eV (2.1%), and more held layers by 0.06 eV (3.0%), where the percentages are of those energies' mean size. The clean slab has no moment in rev-vdW-DF2, but r²SCAN+rVV10 has a magnetic state that is 3 meV an atom lower, which isn't used.", "method": "Plane-wave PAW DFT in our DFT code. rev-vdW-DF2 made the structures and vibrations, from starts that learned potentials proposed, and r²SCAN+rVV10, optB88-vdW and RPBE are single points on those structures. optB88-vdW is close kin to rev-vdW-DF2, so their agreement shows little, and RPBE has no dispersion, so it binds large fragments too weakly. A star marks what is adsorbed. Each fragment is alone in its cell on a clean face, where a film that grows is crowded and rough. Energies are electronic, with no zero-point energy unless they say so. The slab is Rh100, with its lowest 50 atoms held, in a cell of 1.57 nm² by 25 Å, with a dipole correction. Its k-mesh is 2×2 shifted for structures and 3×3 for energies, which are extrapolated from a Gaussian smearing of 0.2 eV. Each energy had a search for lower electronic states. rev-vdW-DF2's also tested for a magnet, and the other methods have spin only where it found one. Wavenumbers are with the slab held still, so by the reduced mass the stretch of a bond to one of its atoms is too low, by up to about half where that atom is much the lighter. Reactants and products are each at their lowest found, and apart, from runs that aren't among those timed here. Atoms count as bonded within 1.22 times the sum of their covalent radii plus 0.1 Å, and hollows of different stacking aren't told apart.", "search": "The learned potential PET-MAD began 32 scans, and refined the lowest, which it also tried at 24 other places. Another learned potential climbed from 32 copies of the lowest tops. DFT tried 2 of the lowest paths, and a lower one may exist. Moves between sites and conformers are taken to be faster than the step. One calculator jumped between all these structures, which is the likely cause of any warning on its trajectory's energy.", "known_errors": ["Against 15 barriers of small molecules on Ru, Rh, Ir and NiAl, derived from measurements (three are those of functionals that match molecular beams, one of them RPBE), the mean absolute error was 0.41 eV (46% of the mean size) in rev-vdW-DF2, 0.50 (55%) in r²SCAN+rVV10, 0.35 (39%) in optB88-vdW and 0.16 (18%) in RPBE. On average rev-vdW-DF2 put the 7 from the gas 0.56 eV (77%) too low, the 5 splittings on the surface 0.29 eV (31%) too low and the 3 recombinations 0.28 eV (22%) too high. In rev-vdW-DF2, 29 differences between them of over 0.2 eV (0.87 on average) were 58% off, and 86% had the right sign. So rev-vdW-DF2 missed our pass mark (0.2 eV and 25%, with differences under 50% off and 85% right in sign). RPBE met it. Trends between faces are barely tested. No measured case had a halogen, a precursor or a large ligand, or was on Mo or a silicide.", "In all 26 whole reactions that were checked against tabulated enthalpies (of metal halides, carbonyls and RuO₄), all four methods put the way from the gaseous precursor to the film too far uphill, by a mean 1.6 to 1.9 eV a molecule (47% to 57% of the mean size). Their spread doesn't show this error, and how it's shared among the steps is unknown.", "A random 162 steps were searched again on PET-MAD alone, about three times as hard and from another seed. In rev-vdW-DF2 its top was over 0.1 eV lower (about 14% of a typical barrier) in 24, and that much higher in 11. Only 10 of the lower ones were converged saddles that lead to the products, and those were at most 0.5 eV lower.", "As a test of the program alone, VASP made r²SCAN+rVV10 single points on the same structures for 1099 steps of smaller fragments without spin. Its barriers differed from our DFT code's by a mean 0.004 eV (0.6% of their mean size), and by at most 0.03."], "outcome": "The top is a saddle that was converged on DFT's forces, with a negative curvature along its mode. DFT relaxations from its two sides gave the structures before and after it. Those could stop at 0.05 eV/Å, so either may be a shelf and no true minimum.", "top_above_the_reactants_eV": {"rev-vdW-DF2": 1.24, "r²SCAN+rVV10": 1.37, "optB88-vdW": 1.29, "RPBE": 1.18, "range": "0.19 eV, 15% of their mean size (0.13 eV without RPBE)"}, "reaction_energy_eV": {"rev-vdW-DF2": 1.12, "r²SCAN+rVV10": 1.19, "optB88-vdW": 1.19, "RPBE": 0.97, "range": "0.22 eV, 20% of their mean size (0.07 eV without RPBE)", "signs": "agree"}, "rates": {"about": "By transition-state theory, at kT/h over the highest in free energy of the top and the two sides, with no tunnelling, diffusion or count of equivalent paths. Where two fragments meet, a constant is per site, and is to be multiplied by both coverages. The adsorbate's atoms vibrate harmonically on a rigid slab, with imaginary modes and those under 50 cm⁻¹ raised to that, which understates the entropy of what is loosely bound.", "°C": [200, 300, 400], "forward": {"rev-vdW-DF2_zero_point_change_to_the_top_eV": -0.05, "rev-vdW-DF2_prefactor_over_the_top_at_300_°C_per_s": "2.9e+13", "log10_rate_constant_per_s": {"rev-vdW-DF2": [0.7, 3.0, 4.6], "r²SCAN+rVV10": [-0.7, 1.9, 3.6], "optB88-vdW": [0.1, 2.5, 4.2], "RPBE": [1.3, 3.5, 5.0], "range": [2.0, 1.6, 1.4], "range_without_RPBE": [1.4, 1.1, 1.0]}}, "backward": {"rev-vdW-DF2_zero_point_change_to_the_top_eV": -0.01, "rev-vdW-DF2_prefactor_over_the_top_at_300_°C_per_s": "5.1e+12", "log10_rate_constant_per_s": {"rev-vdW-DF2": [11.5, 11.7, 11.9], "r²SCAN+rVV10": [10.9, 11.2, 11.5], "optB88-vdW": [11.7, 11.9, 12.0], "RPBE": [10.6, 11.0, 11.2], "range": [1.1, 0.9, 0.8], "range_without_RPBE": [0.8, 0.7, 0.5]}}}, "in_rev-vdW-DF2": {"apart": {"Al(hfac)(CH3)*": "Al to 3 Rh; O to 1 Rh (×2); C to 1 Rh (×3)", "Al(CH3)*": "Al to 3 Rh", "hfac*": "O to 1 Rh; C to 1 Rh (×3); O to 2 Rh"}, "along_the_path": {"before": {"eV_against_the_top_on_the_structures_mesh": -1.25, "parting_Al1–O11_Å": 1.87, "bonded": "Al to 3 Rh; O to 1 Rh (×2); C to 1 Rh (×3)"}, "top": {"eV_against_the_top_on_the_structures_mesh": 0.0, "parting_Al1–O11_Å": 2.91, "bonded": "Al to 4 Rh; O to 1 Rh; C to 1 Rh (×3); O to 2 Rh"}, "after": {"eV_against_the_top_on_the_structures_mesh": -0.09, "parting_Al1–O11_Å": 3.6, "bonded": "Al to 3 Rh; O to 1 Rh; C to 1 Rh (×3); O to 2 Rh"}}, "at_the_top": {"bonds_to_the_slab_Å": {"Al1–Rh(s)": [2.41, 2.42, 2.98, 3.04], "O6–Rh(s)": [2.1], "C7–Rh(s)": [2.17], "C8–Rh(s)": [2.19], "C10–Rh(s)": [2.1], "O11–Rh(s)": [2.13, 2.39]}, "own_bonds_Å": {"Al1–C2": 1.95, "O6–C7": 1.33, "C7–C8": 1.45, "C8–C10": 1.48, "C10–O11": 1.37, "C10–C12": 1.54, "C12–F13": 1.35, "C12–F14": 1.36, "C12–F15": 1.35, "C7–C16": 1.54, "C16–F17": 1.36, "C16–F18": 1.36, "C16–F19": 1.35}, "bader_charge_e": 0.13, "bader_charges_e": {"Al1": 1.93, "C2": -0.73, "O6": -1.01, "C7": 0.63, "C8": -0.09, "C10": 0.52, "O11": -0.97, "C12": 1.74, "F13": -0.64, "F14": -0.61, "F15": -0.64, "C16": 1.73, "F17": -0.64, "F18": -0.64, "F19": -0.61}, "work_function_eV": {"clean": 5.42, "with_it": 5.45}, "d_band_centre_of_the_bonded_atoms_when_clean_eV": -1.77, "largest_move_of_a_slab_atom_Å": 0.18, "wavenumbers_cm-1": "80i 39 46 54 59 61 63 66 78 81 98 150 166 188 208 225 227 248 294 299 359 362 406 437 453 487 508 543 557 611 635 639 643 651 682 722 766 789 891 964 1007 1055 1066 1087 1098 1150 1155 1186 1199 1272 1385 1387 1389 2947 3031 3036 3059", "structure_Å": "Al1 0.00 0.00 1.97; C2 0.06 -0.10 3.91; H3 0.22 0.89 4.36; H4 0.90 -0.76 4.19; H5 -0.87 -0.52 4.30; O6 1.94 -2.72 2.04; C7 1.68 -4.02 2.18; C8 0.37 -4.65 2.13; H9 0.34 -5.64 2.60; C10 -0.97 -4.04 2.01; O11 -1.10 -2.69 1.81; C12 -1.95 -4.52 3.10; F13 -1.97 -5.87 3.21; F14 -1.57 -4.03 4.31; F15 -3.21 -4.10 2.88; C16 2.70 -4.73 3.09; F17 2.56 -6.07 3.11; F18 3.98 -4.46 2.72; F19 2.56 -4.28 4.36; Rh(s) -0.03 -2.33 0.01; Rh(s) -1.41 -0.03 0.00; Rh(s) 1.39 -0.03 0.00; Rh(s) -0.01 2.28 0.05; Rh(s) 2.66 -2.40 0.10; Rh(s) 1.34 -4.78 0.17; Rh(s) -1.38 -4.76 0.07; Rh(s) -2.70 -2.38 0.06"}}, "notes": ["Whatever has over nine atoms other than H is in a wider cell than the rest. Each energy is taken against its own cell's clean slab."], "run_times": ["a search for a fragment's poses with the learned potential PET-MAD (119 atoms): 1,040 s on 16 vCPUs (AMD EPYC).", "a search for a step's saddles with the learned potential PET-MAD (119 atoms): 1,448 s on 16 vCPUs (Intel Xeon).", "rev-vdW-DF2 search for a saddle and its ends in our DFT code, with the learned potential PET-MAD choosing the steps, 2 runs (119 atoms): 1,335 to 1,965 s each on 16 vCPUs (AMD EPYC, Intel Xeon).", "rev-vdW-DF2 relaxation of a slab in our DFT code (100 atoms): 59 s on 16 vCPUs (AMD EPYC).", "rev-vdW-DF2 single point on a slab in our DFT code, with a search for lower electronic states, 3 runs (100 to 119 atoms): 37 to 1,111 s each on 16 vCPUs (AMD EPYC).", "r²SCAN+rVV10 single point on a slab in our DFT code, with a search for lower electronic states, 2 runs (100 to 119 atoms): 352 to 586 s each on 16 vCPUs (AMD EPYC, Intel Xeon).", "optB88-vdW single point on a slab in our DFT code, with a search for lower electronic states, 2 runs (100 to 119 atoms): 75 to 144 s each on 16 vCPUs (AMD EPYC).", "RPBE single point on a slab in our DFT code, with a search for lower electronic states, 2 runs (100 to 119 atoms): 57 to 113 s each on 16 vCPUs (AMD EPYC).", "searches for saddles and their ends with a learned potential, and not DFT (119 atoms): 32 s on one shared H100.", "rev-vdW-DF2 force constants of an adsorbate by finite differences in our DFT code, 4 runs (119 atoms): 809 to 2,383 s each on 16 vCPUs (AMD EPYC, Intel Xeon)."]}